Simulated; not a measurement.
{"material": "Ce(001) on Al-ended Ti₂AlC(0001) (211 MAX structure)", "family": "metal films on conducting carbides and nitrides", "design": {"metal": "Ce(001)", "substrate": "Ti2AlC(0001):Al"}, "method": "The DFT code. r²SCAN+rVV10 with PAW at 450 eV, with spin where the film is Fe, Co, Ni or Cr. A film of four planes (six for Ga, Sb and Bi) is strained to share a cell with the ceramic's slab, usually of up to 140 atoms. PET-MAD picks the best of 16 placings, and DFT relaxes the ceramic's upper half and the film's two nearest planes, with the rest of the film rigid. Each material's crystal and surface energy were calculated once beforehand, and aren't among a design's timed runs.", "check_against_measurements": {"summary": "The work of adhesion was compared with published wetting, mostly read at second hand (Samsonov 1980, Xiao 1996, Nicholas 1998, Frage 2002, and others). Nearly all is of liquid drops, whose works were divided by 0.78, the median ratio of the liquids' measured tensions to the calculated surface energies. Only six pairs on these crystals were scored, too few for a verdict. Changes between Ag, Cu, Co and Ni on TiN were 0.89 J/m² off, against 1.68 for predicting none. The one change of substrate was 2.7 J/m² off, against a single doubtful angle for Co on ZrN, so the least change is supported only for a change of metal. On TiN and TiC, Ag, Cu, Co and Sn came out 0.5 to 1.2 J/m² too high. Pairs that reacted in the laboratory or were disputed were left out, though some are allowed here, such as Co on TiC. The angle was not scored, and the height is unchecked. Those six are all on the rock salt structure. Two that were found later, Cu on Mo₂C and Ag on Ti₂SnC, were missed by 0.1 and 0.2 J/m². The second was calculated to wet fully, so its value is just twice silver's surface energy. The other structures are unchecked, as are films of Sb, Bi and compounds.", "properties": {"work of adhesion": {"bar": "missed, with an error in a change of 1.30 J/m² where at most 0.45 was allowed, on 4 independent changes where 8 were needed", "least_change_taken_as_resolved": "1.5 J/m²"}}}, "no_result": "A structure did not settle.", "run_times": ["search of a film's placings with PET-MAD (156 atoms): 137 s on 16 vCPUs (AMD EPYC).", "r²SCAN+rVV10 relaxation of a slab, 8 runs (44 to 156 atoms): 2,239 to 7,220 s each on 16 vCPUs (AMD EPYC, Intel Xeon).", "r²SCAN+rVV10 relaxation of a slab (112 atoms): 93 s on 16 vCPUs (AMD EPYC)."]}